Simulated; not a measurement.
{"formula": "Pd15P2", "space_group": "R-3", "property": "plasma frequency and Fermi velocity", "method": {"name": "r²SCAN", "program": "The DFT code and BoltzTraP2 26.3.1", "known_error": "In our tests on 28 metals, its plasma frequencies missed the measured ones by 13% in the median and were mostly too high, most of all in the magnets Fe and FeSn, at 1.7 and 2.6 times the measured."}, "notes": ["BoltzTraP2 interpolated the bands from 8455 irreducible k-points. The sums over the Fermi surface are at 300 K, without spin–orbit coupling. The plasma frequency is Drude's, unscreened. All electrons are taken to have one mean free path λ, which isn't calculated. Correlations that make electrons heavier are left out."], "structure": {"cell": {"a": 7.161, "c": 17.172}, "sites": [["Pd", "3a", 0, 0, 0], ["Pd", "6c", 0, 0, 0.4208], ["Pd", "18f", 0.0219, 0.2583, 0.7043], ["Pd", "18f", 0.0524, 0.7882, 0.1308], ["P", "6c", 0, 0, 0.2154]], "relaxed_in": "r²SCAN", "starting_structure": "a measured one from the Crystallography Open Database"}, "values": {"plasma_frequency_eV": 3.05, "rms_fermi_velocity_1e5_m_per_s": 3.97, "resistivity_times_mean_free_path_1e-16_ohm_m2": 22.6, "lowest_plasma_frequency_eV": 2.96, "highest_plasma_frequency_eV": 3.09, "resistivity_times_mean_free_path_along_best_axis_1e-16_ohm_m2": 22.2, "resistivity_times_mean_free_path_along_worst_axis_1e-16_ohm_m2": 23.5}, "ground_state": {"method": "r²SCAN", "program": "dft", "energy_above_hull_meV_per_atom": 3, "magnetic_order": "none"}, "notes_on_the_results": {"notes": ["The plasma frequency is 3.09 eV in the ab plane and 2.96 along c, with a root mean square of 3.05.", "The resistivity times λ is 22.2 × 10⁻¹⁶ Ω m² in the ab plane and 23.5 along c, with a harmonic mean of 22.6."]}, "run_times": {"this_property": ["r²SCAN single point with band energies, 29 runs (17 atoms, 6×6×6 k-mesh): from 13 s (bands at 56 k-points) to 51 s (bands at 604 k-points) on 16 vCPUs (AMD EPYC), summing to 17 min.", "BoltzTraP2, band interpolation and Boltzmann transport, 5 runs (17 atoms, 8 bands): from 3 s (56 irreducible k-points) to 53 s (2,940 irreducible k-points) on 4 vCPUs (AMD EPYC), summing to 73 s.", "BoltzTraP2, band interpolation and Boltzmann transport (17 atoms, 8 bands, 8,455 irreducible k-points): 2.9 min on 32 vCPUs (AMD EPYC).", "Together these used 6.3 vCPU-hours."]}}